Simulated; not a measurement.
{"formula": "KCuZrF7", "space_group": "Cmcm", "property": "lattice thermal conductivity", "of": {"temperature_K": 600}, "method": {"name": "the phonons' Boltzmann equation with three-phonon, four-phonon and isotope scattering but none by spins, and wave-like tunnelling between branches, on forces from r²SCAN", "program": "The DFT code, phono3py 4.13 and FourPhonon 1.3, with our own scripts for the force constants", "known_error": "In our tests near 300 K, some in PBEsol, crystals that were too anharmonic for this method or had imaginary modes came out at 0.3 to 4 times the measured value."}, "notes": ["The forces are those of the antiferromagnetic state that was calculated, at 0 K. Heat that the spins carry is left out, and so is their scattering of phonons. That scattering would lower the lattice's part, above all where the spins are disordered. In our test at 300 K, MnF₂, MnO and MnTe, and NiO and Fe₂O₃ with a U, came out at 0.7 to 1.4 times their measured conductivities, but Cr₂O₃ at 3.4 times.", "Wavevectors q are in the reciprocal axes of the conventional cell. After ≡ comes the shortest equivalent one.", "The remaining notes are on the crystal's structure and ground state.", "r²SCAN can choose the wrong magnetic order, or give one to a crystal that really has none."], "caution": "Some of these results are doubtful; see the notes after them.", "structure": {"cell": {"a": 8.335, "b": 12.734, "c": 10.064}, "sites": [["K", "8g", 0.2389, 0.1002, 0.25], ["Cu", "8f", 0, 0.1345, 0.5711], ["Zr", "8f", 0, 0.3656, 0.0686], ["F", "4a", 0, 0, 0], ["F", "4c", 0, 0.9204, 0.25], ["F", "8f", 0, 0.2041, 0.1098], ["F", "8f", 0, 0.2774, 0.6157], ["F", "8f", 0, 0.4747, 0.614], ["F", "8g", 0.1405, 0.3632, 0.25], ["F", "16h", 0.231, 0.3734, 0.0129]], "relaxed_in": "r²SCAN", "starting_structure": "a measured one from the Crystallography Open Database"}, "values": {"conductivity_W_per_m_K": null}, "ground_state": {"method": "r²SCAN", "program": "dft", "energy_above_hull_meV_per_atom": 5, "magnetic_order": "antiferromagnetic"}, "notes_on_the_results": {"notes": ["The conductivity isn't settled, since at 600 K the calculated widths of its phonons are on average 28.6% of their frequencies, counting none as over 100%, and we trust this perturbation theory only up to 8%. Without four-phonon scattering, whose calculated rates are unsure once they are so high, the mean width would be 17.5%. The fitted force constants give no imaginary phonon.", "The solution itself came to 0.81 W/(m K), as a mean over directions. That and the figures below may be far off, and count as no values. In our tests, crystals that were too anharmonic mostly came out at 0.4 to 0.9 times their measured conductivities, but CuI at 4 times. The force constants were fitted to the forces in 36 randomly displaced supercells, with Born charges found by perturbation theory with PBEsol+U, on the crystal as relaxed in that, with a U of 7 eV on Cu.", "By direction, the solution came to 0.64 W/(m K) along a, 0.86 along b and 0.92 along c.", "The heat capacity is 2.97 MJ/(m³ K). In displacements as large as classical thermal motion's, the cubic forces are 26% of the harmonic ones. The strongest bonds set that figure, which says little of a loosely held atom. Over all the modes, most of which carry little heat, the phonons' widths are on average 28.6% of their frequencies, and would be 17.5% without four-phonon scattering. Four-phonon collisions make 34% of the scattering of those that carry the heat.", "Half of the heat is carried by phonons below 159 cm⁻¹, and nine tenths below 504, in a spectrum that reaches 639. Half is carried by free paths of over 0.20 nm, in modes that hold 6.9% of the heat capacity. Half is carried by phonons that are faster than 1.4 km/s, and half by those that live longer than 0.15 ps. These medians follow whichever modes still carry the heat, so more scattering can raise them.", "By frequency, in steps of 100 cm⁻¹ from zero, the shares of the heat are 36, 21, 11, 11, 10 and 10%. By branch, counted from the lowest at each wavevector, the first 6 carry 4, 5, 2, 4, 2 and 1%, and the other 114 together 82%.", "These are the 8 modes with the largest shares of the heat on this mesh of 150 wavevectors, each with its number of equivalent wavevectors, its frequency, speed and lifetime, and their joint share: branch 2 at q = (0, 0, 1/5), ×2, 15 cm⁻¹, 2.3 km/s, 6.3 ps, 4.8%; branch 1 at q = (0, 0, 1/5), ×2, 12 cm⁻¹, 1.8 km/s, 2.4 ps, 1.1%; branch 1 at q = (1/5, 0, 0), ×2, 14 cm⁻¹, 1.6 km/s, 1.9 ps, 1.0%; branch 3 at q = (1/5, 2/3, 0), ×4, 41 cm⁻¹, 2.2 km/s, 0.75 ps, 0.9%; branch 4 at q = (0, 1/3, 1/5), ×4, 33 cm⁻¹, 2.5 km/s, 0.40 ps, 0.8%; branch 4 at q = (1/5, 1/3, 1/5), ×8, 36 cm⁻¹, 2.1 km/s, 0.34 ps, 0.8%; branch 118 at q = (1/5, 0, 1/5), ×4, 579 cm⁻¹, 5.0 km/s, 0.16 ps, 0.8%; branch 118 at q = (1/5, 1/3, 1/5), ×8, 570 cm⁻¹, 3.2 km/s, 0.19 ps, 0.7%. The modes nearest Γ also stand for the longer waves that the mesh misses, so their shares, and those of the lowest frequencies, depend on the mesh. The four-phonon rates are sampled at random, so the lifetime and share of a mode that is scattered mostly that way can be far off.", "It would be 11% higher without four-phonon scattering, the same with one isotope of each element, and the same by relaxation times, which treat every collision as resisting the flow. Tunnelling between modes gives 87% of it, or 0.70 W/(m K), which is left out of the shares of the heat above. In grains of 100 nm, whose walls scatter every phonon, it is 0.80 W/(m K), or 99% as much. That includes 0.70 W/(m K) of tunnelling, which was calculated again with the walls' scattering added to the modes' widths. Of the heat in those grains, tunnelling aside, half is carried below 162 cm⁻¹ and nine tenths below 506, and the lowest three branches carry 11%. With tunnelling, the conductivity within such a grain is 0.64 W/(m K) along a, 0.86 along b and 0.91 along c. Tunnelling isn't calculated again for the mean values without four-phonon scattering and with one isotope of each element, but is held at 0.70 W/(m K).", "By the fitted force constants, the lowest optical mode at Γ is 21 cm⁻¹, with 96% of its kinetic energy on K; and the lowest mode of the waves that double the cell, at the zone-boundary point q = (1, 0, 0) ≡ (0, 1, 0), is 19 cm⁻¹, moving the atoms mostly along b, with 94% of its kinetic energy on K. Under 40 cm⁻¹ the fit can be off by tens of cm⁻¹, and can hide a weak instability. A mode can be low because its atoms are heavy, so these shares needn't show which atom is held most loosely.", "At 600 K its phonons are strongly damped. Heat then also shifts their frequencies, which is left out, and can change the value by a third or more.", "A separate calculation of its harmonic spectrum, by frozen waves, found no imaginary mode at its own wavevectors.", "The remaining notes are on the crystal's structure and ground state.", "Without a U, the gap in r²SCAN of a compound with moments on an open d shell can be several times too narrow."]}, "run_times": {"this_property": ["Drawing of randomly displaced supercells: 3 s on 4 vCPUs (AMD EPYC).", "r²SCAN single point, 40 runs (spin-polarised): from 28 s (120 atoms, 4 k-points) to 3.7 min (200 atoms, 2×2×2 k-mesh) on 16 vCPUs, summing to 57 min.", "PBEsol+U single point, 2 runs (40 atoms, 3×3×3 k-mesh, spin-polarised): 43 to 51 s each on 4 vCPUs (AMD EPYC).", "PBEsol+U single point (40 atoms, 96 k-points, spin-polarised): 42 s on 16 vCPUs (AMD EPYC).", "PBEsol+U search for the lowest filling of the orbitals (40 atoms, 8 k-points, spin-polarised, light settings): 1.8 min on 4 vCPUs (AMD EPYC).", "PBEsol+U relaxation (40 atoms, 3×3×3 k-mesh, spin-polarised, 5 steps): 36 s on 16 vCPUs (AMD EPYC).", "PBEsol+U single point with band energies, 3 runs (40 atoms, 96 k-points, spin-polarised): from 62 s (bands at 16 k-points) to 73 s (bands at 46 k-points) on 16 vCPUs (AMD EPYC), summing to 3.4 min.", "PBEsol+U DFPT permittivity and Born charges with their ground state (40 atoms, 3×3×3 k-mesh, further k-points of its own for the field's response, spin-polarised): 92 s on 16 vCPUs (AMD EPYC).", "phono3py and FourPhonon, phonon Boltzmann transport with three-phonon scattering and randomly sampled four-phonon processes, after a fit of force constants to given forces (40 atoms, 150 three-phonon q-points): 6.7 min on 16 vCPUs (Intel Xeon).", "Together these used 19 vCPU-hours."]}}